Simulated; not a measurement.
{"step": "SiHBr3* → SiBr3* + H*", "face": "C54-TiSi₂(131)", "about": "Part of a network of reactions for the thermal atomic layer deposition of TiSi2 on itself. The slab was cut from the crystal at rev-vdW-DF2's lattice (a = 4.805, b = 8.267, c = 8.541 Å), and is 7.5 Å thick, with its lowest 50% of atoms held and Si and Ti outermost. In rev-vdW-DF2 its surface energy is 10% above that of the lowest face that was tried, (111), at chemical potentials midway between those of the film's equilibria with its two neighbouring solids. In rev-vdW-DF2's tests of this slab with Cl, CO and an adatom, a finer k-mesh than the energies' moved an energy of adsorption by up to 0.01 eV (0.8%), a wider cell (where the site was the same) by 0.008 eV (0.5%), and more held layers by 0.01 eV (0.7%), where the percentages are of those energies' mean size. By rev-vdW-DF2's static energies this ending would take up more Si even at the film's Si-poor limit, so a lone fragment here binds to a face that would probably be partly covered. The film is taken to be this form of the crystal, though it may grow in another, or be amorphous.", "method": "Plane-wave PAW DFT in our DFT code. rev-vdW-DF2 made the structures and vibrations, from starts that learned potentials proposed, and r²SCAN+rVV10, optB88-vdW and RPBE are single points on those structures. optB88-vdW is close kin to rev-vdW-DF2, so their agreement shows little, and RPBE has no dispersion, so it binds large fragments too weakly. A star marks what is adsorbed. Each fragment is alone in its cell on a clean face, where a film that grows is crowded and rough. Energies are electronic, with no zero-point energy unless they say so. The slab is Ti24Si48, with its lowest 36 atoms held, in a cell of 1.11 nm² by 25 Å, with a dipole correction. Its k-mesh is 2×2 shifted for structures and 3×3 shifted for energies, which are extrapolated from a Gaussian smearing of 0.2 eV. Each energy had a search for lower electronic states. rev-vdW-DF2's also tested for a magnet, and the other methods have spin only where it found one. Wavenumbers are with the slab held still, so by the reduced mass the stretch of a bond to one of its atoms is too low, by up to about half where that atom is much the lighter. Reactants and products are each at their lowest found, and apart, from runs that aren't among those timed here. For a metal complex that any cycle doses, a whole silane, H2, O2, O3 and N2O, that is only among the forms in which it lands from the gas. Free molecules and solids were relaxed in rev-vdW-DF2 too, in cells and meshes of their own, and each method has one cutoff for them and the slab. Atoms count as bonded within 1.22 times the sum of their covalent radii plus 0.1 Å, and hollows of different stacking aren't told apart.", "search": "The learned potential PET-MAD began 36 scans and 80 guesses with the bonds half made, and refined the lowest, which it also tried at 24 other places. Another learned potential climbed from 32 copies of the lowest tops. DFT tried 3 of the lowest paths, and a lower one may exist. Moves between sites and conformers are taken to be faster than the step. One calculator jumped between all these structures, which is the likely cause of any warning on its trajectory's energy.", "known_errors": ["Against 15 barriers of small molecules on Ru, Rh, Ir and NiAl, derived from measurements (three are those of functionals that match molecular beams, one of them RPBE), the mean absolute error was 0.41 eV (46% of the mean size) in rev-vdW-DF2, 0.50 (55%) in r²SCAN+rVV10, 0.35 (39%) in optB88-vdW and 0.16 (18%) in RPBE. On average rev-vdW-DF2 put the 7 from the gas 0.56 eV (77%) too low, the 5 splittings on the surface 0.29 eV (31%) too low and the 3 recombinations 0.28 eV (22%) too high. In rev-vdW-DF2, 29 differences between them of over 0.2 eV (0.87 on average) were 58% off, and 86% had the right sign. So rev-vdW-DF2 missed our pass mark (0.2 eV and 25%, with differences under 50% off and 85% right in sign). RPBE met it. Trends between faces are barely tested. No measured case had a halogen, a precursor or a large ligand, or was on Mo or a silicide.", "A random 162 steps were searched again on PET-MAD alone, about three times as hard and from another seed. In rev-vdW-DF2 its top was over 0.1 eV lower (about 14% of a typical barrier) in 24, and that much higher in 11. Only 10 of the lower ones were converged saddles that lead to the products, and those were at most 0.5 eV lower.", "As a test of the program alone, VASP made r²SCAN+rVV10 single points on the same structures for 1099 steps of smaller fragments without spin. Its barriers differed from our DFT code's by a mean 0.004 eV (0.6% of their mean size), and by at most 0.03."], "outcome": "The top is a saddle that was converged on DFT's forces, with a negative curvature along its mode. DFT relaxations from its two sides gave the structures before and after it. Those could stop at 0.05 eV/Å, so either may be a shelf and no true minimum.", "top_above_the_reactants_eV": {"rev-vdW-DF2": 0.05, "r²SCAN+rVV10": 0.11, "optB88-vdW": 0.06, "RPBE": 0.05, "range": "0.06 eV, of values near zero (0.06 eV without RPBE)"}, "top_above_the_free_molecule_eV": {"rev-vdW-DF2": -1.17, "r²SCAN+rVV10": -1.1, "optB88-vdW": -1.23, "RPBE": -0.12, "range": "1.11 eV, 123% of their mean size (0.13 eV without RPBE)", "signs": "agree"}, "reaction_energy_eV": {"rev-vdW-DF2": -1.45, "r²SCAN+rVV10": -1.38, "optB88-vdW": -1.37, "RPBE": -1.18, "range": "0.27 eV, 20% of their mean size (0.08 eV without RPBE)", "signs": "agree"}, "rates": {"about": "By transition-state theory, at kT/h over the highest in free energy of the top and the two sides, with no tunnelling, diffusion or count of equivalent paths. Where two fragments meet, a constant is per site, and is to be multiplied by both coverages. The adsorbate's atoms vibrate harmonically on a rigid slab, with imaginary modes and those under 50 cm⁻¹ raised to that, which understates the entropy of what is loosely bound.", "°C": [200, 300, 400], "forward": {"rev-vdW-DF2_zero_point_change_to_the_top_eV": -0.07, "rev-vdW-DF2_prefactor_over_the_top_at_300_°C_per_s": "6.6e+12", "log10_rate_constant_per_s": {"rev-vdW-DF2": [12.9, 12.9, 12.9], "r²SCAN+rVV10": [12.3, 12.4, 12.5], "optB88-vdW": [12.8, 12.9, 12.9], "RPBE": [12.9, 13.0, 13.0], "range": [0.6, 0.6, 0.5], "range_without_RPBE": [0.6, 0.5, 0.4]}}, "backward": {"rev-vdW-DF2_zero_point_change_to_the_top_eV": -0.02, "rev-vdW-DF2_prefactor_over_the_top_at_300_°C_per_s": "1.0e+13", "log10_rate_constant_per_s": {"rev-vdW-DF2": [-2.8, 0.0, 1.9], "r²SCAN+rVV10": [-2.6, 0.1, 2.1], "optB88-vdW": [-2.0, 0.6, 2.5], "RPBE": [0.1, 2.4, 4.0], "range": [2.9, 2.4, 2.1], "range_without_RPBE": [0.8, 0.6, 0.6]}}, "from_the_gas": {"about": "Of an ideal gas that is trapped at every collision, and then either leaves or takes this step, on 15 sites a nm².", "collisions_per_site_and_s_at_10_Pa": [4900.0, 4500.0, 4100.0], "log10_chance_per_collision": {"rev-vdW-DF2": [0.0, 0.0, 0.0], "r²SCAN+rVV10": [0.0, 0.0, 0.0], "optB88-vdW": [0.0, 0.0, 0.0], "RPBE": [-2.3, -2.4, -2.5], "range": [2.3, 2.4, 2.5], "range_without_RPBE": [0.0, 0.0, 0.0]}}}, "in_rev-vdW-DF2": {"apart": {"SiHBr3*": "Br to 1 Ti (×2)", "SiBr3*": "Br to 1 Ti (×2); Si to 1 Si and 2 Ti", "H*": "H to 2 Ti"}, "along_the_path": {"before": {"eV_against_the_top_on_the_structures_mesh": -0.02, "parting_Si2–H3_Å": 1.5, "bonded": "Br to 1 Ti (×2)"}, "top": {"eV_against_the_top_on_the_structures_mesh": 0.0, "parting_Si2–H3_Å": 1.59, "bonded": "Br to 1 Ti (×2)"}, "after": {"eV_against_the_top_on_the_structures_mesh": -0.8, "parting_Si2–H3_Å": 2.68, "bonded": "Br to 1 Ti (×2); Si to 1 Si; H to 1 Si and 1 Ti"}}, "at_the_top": {"bonds_to_the_slab_Å": {"Br1–Ti(s)": [2.68], "Br5–Ti(s)": [2.69]}, "own_bonds_Å": {"Br1–Si2": 2.36, "Si2–H3": 1.59, "Si2–Br4": 2.25, "Si2–Br5": 2.37}, "bader_charge_e": -0.34, "bader_charges_e": {"Br1": -0.6, "Si2": 1.92, "H3": -0.46, "Br4": -0.6, "Br5": -0.59}, "work_function_eV": {"clean": 4.38, "with_it": 4.27}, "d_band_centre_of_the_bonded_atoms_when_clean_eV": 0.95, "largest_move_of_a_slab_atom_Å": 0.09, "wavenumbers_cm-1": "187i 25 29 33 43 66 70 103 109 125 317 388 483 615 1399", "structure_Å": "Br1 0.00 0.00 2.64; Si2 -2.34 -0.13 2.95; H3 -2.78 0.78 1.72; Br4 -2.70 0.34 5.12; Br5 -2.97 -2.40 2.65; Ti(s) 0.27 0.42 0.00; Ti(s) -3.34 -2.80 0.01"}}, "notes": ["SiHBr3* is taken as it lands from the gas, with no full bond from its Si to the slab. A form with one may be much lower, and may be the one in which it lands on another face."], "doubts": ["Some of these results are doubtful; see the notes after them."], "notes_on_the_results": {"doubts": ["On PET-MAD the molecule broke as it landed in 23 of 112 tries, so it probably also has a faster way to split than this one."]}, "run_times": ["a search for a fragment's poses with the learned potential PET-MAD (77 atoms): 685 s on 16 vCPUs (AMD EPYC).", "a search for a step's saddles with the learned potential PET-MAD (77 atoms): 4,168 s on 16 vCPUs (Intel Xeon).", "rev-vdW-DF2 search for a saddle and its ends in our DFT code, with the learned potential PET-MAD choosing the steps, 2 runs (77 atoms): 500 to 1,262 s each on 16 vCPUs (Intel Xeon).", "rev-vdW-DF2 relaxation of a slab in our DFT code (72 atoms): 31 s on 16 vCPUs (AMD EPYC).", "rev-vdW-DF2 single point on a slab in our DFT code, with a search for lower electronic states, 3 runs (72 to 77 atoms): 14 to 344 s each on 16 vCPUs (AMD EPYC).", "r²SCAN+rVV10 single point on a slab in our DFT code, with a search for lower electronic states, 2 runs (72 to 77 atoms): 99 to 104 s each on 16 vCPUs (AMD EPYC).", "optB88-vdW single point on a slab in our DFT code, with a search for lower electronic states, 2 runs (72 to 77 atoms): 31 to 158 s each on 16 vCPUs (AMD EPYC, Intel Xeon).", "RPBE single point on a slab in our DFT code, with a search for lower electronic states, 2 runs (72 to 77 atoms): 34 to 40 s each on 16 vCPUs (AMD EPYC, Intel Xeon).", "searches for saddles and their ends with a learned potential, and not DFT (77 atoms): 19 s on one shared H100.", "rev-vdW-DF2 force constants of an adsorbate by finite differences in our DFT code (77 atoms): 353 s on 16 vCPUs (AMD EPYC)."]}